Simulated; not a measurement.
{"formula": "Ba4Ag", "space_group": "Fdd2", "property": "Bader charges", "method": {"name": "r²SCAN, with Bader's analysis of the density", "program": "our DFT code", "known_error": "In our tests on over 100 crystals, our DFT code's and VASP's mean charges of an element differed by 0.01 e in the median, and by about 0.3 e at most, in perchlorates, where our DFT code's match a calculation with all the electrons."}, "notes": ["Sites are numbered by element in the order of the structure's list, and are given only where an element's atoms differ by 0.05 e or more.", "A Bader charge is not an oxidation state: in a salt it's usually smaller, and in an alloy it also counts how the atoms share the space.", "Our own script averages the atoms' charges, and gives any maximum of the density on a bond between two like atoms of a non-metal or metalloid to those atoms.", "Electrons between the atoms, as in an electride, count as an atom's unless the density has a maximum there.", "The remaining notes are on the crystal's structure and ground state.", "r²SCAN can give a metal moments that are too large, or that the real one lacks, and can choose the wrong order."], "structure": {"cell": {"a": 15.274, "b": 16.312, "c": 9.4}, "sites": [["Ba", "16b", 0.119, 0.1661, -0.0008], ["Ba", "16b", 0.1258, 0.1676, 0.5], ["Ag", "8a", 0, 0, 0.5088]], "relaxed_in": "r²SCAN", "starting_structure": "a calculated one from the Alexandria database"}, "values": {"mean_charges_e": {"Ba": 0.43, "Ag": -1.73}, "charges_of_unlike_sites_e": {"Ba1": 0.24, "Ba2": 0.63}, "mean_basin_volumes_Å3": {"Ba": 59.3, "Ag": 55.7}}, "ground_state": {"method": "r²SCAN", "program": "our DFT code", "energy_above_hull_meV_per_atom": 4, "magnetic_order": "ferromagnetic", "kind_of_order_is_decided_in_this_method": false}, "run_times": {"this_property": ["Our DFT code, r²SCAN single point with Bader charges (10 atoms, 189 k-points, spin-polarised): 8.5 min on 16 vCPUs (AMD EPYC)."]}}